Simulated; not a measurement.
{"formula": "NiIr2Pt", "space_group": "Pmm2", "property": "Mössbauer parameters", "of": {"nucleus": "193Ir"}, "method": {"name": "r²SCAN", "program": "dft", "known_error": "These runs use the DFT code's usual PAW data, as the ground state did."}, "notes": ["The hyperfine field rests on the calculated magnetic order, leaves out its orbital and dipolar parts, which can be as large, and isn't given as a value. It has hardly been tested at this nucleus, and may be several times off.", "Spin–orbit coupling is left out, which can move the gradients at and beside Ir and Pt. In our tests it moved some heavy elements' by next to nothing, and Bi's in Bi₂Se₃ by over half.", "The gradients are those of the magnetic state, whose order, uneven filling of the orbitals or slight distortion can give a site a gradient or an asymmetry that the structure's symmetry forbids.", "Where the asymmetry is near 1, the signs and Vzz's axis say little.", "The line was fitted to shifts from −2.26 to +0.26 mm/s, so one outside that range may be further off."], "caution": "The crystal's structure or ground state is in some doubt; see the notes after the results.", "values": {"sites": {"Ir1": {"isomer_shift_mm_per_s": 0.11, "quadrupole_splitting_mm_per_s": -0.42, "Vzz_1e21_V_per_m2": -2.46, "asymmetry": 0.86, "Vzz_axis": "along c (towards a neighbouring Ni)", "contact_hyperfine_field_T": null}, "Ir2": {"isomer_shift_mm_per_s": 0.33, "quadrupole_splitting_mm_per_s": 0.87, "Vzz_1e21_V_per_m2": 5.37, "asymmetry": 0.52, "Vzz_axis": "along b", "contact_hyperfine_field_T": null}}, "mean_isomer_shift_mm_per_s": 0.22}, "structure": {"cell": {"a": 2.714, "b": 3.76, "c": 5.36}, "sites": [["Ni", "1a", 0, 0, 0], ["Ir", "1a", 0, 0, 0.4828], ["Ir", "1d", 0.5, 0.5, 0.2462], ["Pt", "1d", 0.5, 0.5, 0.7556]], "relaxed_in": "r²SCAN", "starting_structure": "a calculated one from the Alexandria database"}, "ground_state": {"method": "r²SCAN", "program": "dft", "energy_above_hull_meV_per_atom": 72, "magnetic_order": "ferromagnetic", "kind_of_order_is_decided_in_this_method": false}, "notes_on_the_results": {"notes": ["The parameters are for atoms at rest. Velocities are for the γ ray of 73 keV. The splitting has the sign of eQVzz, for the ground level's tabulated quadrupole moment Q of +751 mb (Stone, IAEA, INDC(NDS)-0833, 2021). A site's number counts its element's sites in the structure's order.", "At Ir1 the calculation gives a contact hyperfine field of −17.9 T, counted as positive along the crystal's net spin moment.", "At Ir2 the calculation gives a contact hyperfine field of −12.0 T, counted as positive along the crystal's net spin moment.", "By Löwdin's projections in the DFT code, Ir1's d orbitals hold 7.88 electrons, and dxy + dx²−y² − (dxz + dyz)/2 − dz² is −0.12, with z along the axis of Vzz; Ir2's d orbitals hold 7.88 electrons, and dxy + dx²−y² − (dxz + dyz)/2 − dz² is +0.03, with z along the axis of Vzz. These counts move charge from anions to cations, so they compare only between sites with like neighbours, and to about 0.03 electron. A positive imbalance makes Vzz more positive, but uneven p orbitals, which aren't counted, often outweigh it.", "The isomer shift is against Ir metal, from the density at the nucleus by a straight line that is fitted to the measured shifts of 7 sites. So few sites make the known error itself unsure, and five of them are complex ions, which we calculated in salts of our own choice.", "The remaining notes are on the crystal's structure and ground state.", "The magnetic order is undecided, since the lowest states are too close to rank with confidence. DFT often gives a metal weak moments that the real one lacks, so this one's may not be real."]}, "run_times": {"this_property": ["r²SCAN single point with electric field gradients (4 atoms, 18,000 k-points, spin-polarised): 3.8 min on 16 vCPUs (Intel Xeon).", "r²SCAN single point with electric field gradients on a coarser k-mesh as a check (4 atoms, 6,930 k-points, spin-polarised): 75 s on 16 vCPUs (Intel Xeon).", "r²SCAN single point (4 atoms, 3,920 k-points, spin-polarised): 86 s on 16 vCPUs (Intel Xeon).", "Together these used 1.7 vCPU-hours."]}}